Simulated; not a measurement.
{"subject": "Segregation of C as an interstitial to the coincidence interface of NiAl(110) with N-terminated wurtzite AlN(000-1)", "series": ["Guests as interstitials at the coincidence interface of NiAl(110) with N-terminated wurtzite AlN(000-1), in which the guest changes", "C as an interstitial at the interfaces of NiAl (CsCl type), in which the other material or the faces that meet changes"], "method": "Plane-wave PAW r²SCAN, at a cutoff of 510 eV, with no spin–orbit coupling, zero-point energy or entropy. The periodic cell has 196 sites and one guest for every 0.93 nm² of the interface, 8.1 Å from its images. Its size is fixed, and its second interface, whose atoms are held, is 14.2 Å away across the NiAl. The learned potential PET-MAD proposed forms at the interface from 66 starts. r²SCAN relaxed 9 of those forms, mostly the likeliest to be lowest. The perfect crystal, in a cell of 128 sites, was searched likewise. The potential also started the guest on the host's sites, with that atom pushed into a hole or onto the face, and in further holes. Forms that DFT found lower from those are included. Throughout, the perfect crystal included, the guest is an added atom. It may prefer another sort of site, which isn't compared here. A guest beside a vacancy wasn't tried, and a large one may lie lower there. Nor was it tried on the sites of the AlN or inside that, where it may lie lower. Relaxations ran to 0.015 eV/Å, looser than the program's default, on 4 k-points with a Gaussian smearing of 0.25 eV. Each energy is a single point on 26 k-points, at a smearing of 0.15 eV, with a search for lower electronic states, extrapolated to no smearing. In those the program solves a few k-points and interpolates to the rest, which isn't its default, and the search's trials take a coarser mesh. The other cells' meshes are about as dense. The other methods are such single points on r²SCAN's lowest structures, scaled to their own volume of NiAl: PBEsol (480 eV, lengths × 0.9993) and RPBE (480 eV, lengths × 1.0186). Neighbours are an element's atoms up to 1.25 times as far as its nearest. A Bader charge is left out where the program warned that the basins are ill-defined. A segregation energy is a form's energy less that of the guest's lowest form in the perfect crystal, so a negative one means that the interface binds it. Whether the guest would dissolve or precipitate isn't tested.", "known_errors": "In our tests on 6 cases at interfaces, twice the area moved the lowest segregation energy by 0.04 eV on average (8% of the mean size, and at most 0.11 eV), and the change in the work of separation by 0.07 eV on average (8% of the mean size, and at most 0.18 eV). Harder searches on other potentials found a form over 0.05 eV lower, in the bulk or at the interface, in none of 20 random cases, and on the faces in 4 of 20. None of those tests had a compound wire or SiO2. An added guest in a conducting compound has many forms. ", "lab_check": "Too few measurements could be compared to pass or fail our segregation energies at interfaces. Against the only one, a loosely measured enthalpy at Al's interface with Al₂O₃, r²SCAN bound the guest too weakly, by 57% of the measured size.", "clean_interface": {"method": "r²SCAN", "surface_cells_of_wire_and_partner": [8, 11], "angle_between_their_shortest_lattice_vectors_deg": 12.4, "wire_strain_percent": 0, "partner_principal_strains_percent": [3.7, -2.7], "wire_thickness_A": 14.2, "partner_thickness_A": 10.3, "wire_atoms_in_a_full_layer": 16, "wire_atoms_added_at_the_interface": -4, "wires_outer_layers": [{"atoms": 12, "spacing_from_the_partners_first_layer_A": 1.84}], "pairs_across_the_interface": {"Al-Al": {"shortest_A": 2.65, "within_2.9_A": {"pairs_per_nm2": 6.5, "mean_A": 2.77}}, "Al-N": {"shortest_A": 1.88, "within_2.3_A": {"pairs_per_nm2": 7.5, "mean_A": 1.94}}, "Ni-Al": {"shortest_A": 2.72, "within_2.94_A": {"pairs_per_nm2": 5.4, "mean_A": 2.83}}, "Ni-N": {"shortest_A": 1.98, "within_2.34_A": {"pairs_per_nm2": 5.4, "mean_A": 2.03}}}, "work_of_separation_J_m2": 3.96, "parted_face": "The faces keep the interface's own arrangement or number of atoms, so they aren't both perfect.", "work_of_adhesion_against_a_perfect_face_J_m2": 3.44, "work_of_parting_one_layer_within_the_wire_J_m2": 3.42, "found_by": "learned potentials' searches over translations and the number of the wire's formula units, with the lowest forms relaxed in r²SCAN. The orientation and termination were chosen, and the interface was kept sharp.", "antisites": "The clean interface already has Ni on a site of the crystal's Al (2.8 Å from the plane). Sites here are named by their atoms in the clean cell. So a guest or vacancy in such an atom's place is really on the other sublattice, and its binding includes that antisite's removal, while the other element in its place restores the crystal's order."}, "in_the_perfect_crystal": [{"form": "interstitial", "r²SCAN": {"nearest_site_of_the_clean_cell_A": 1.43, "guest_to_neighbours_A": {"Al": [1.85, 1.85], "Ni": [1.95, 1.95, 1.95, 1.95]}, "guest_Voronoi_volume_A3": 7.1, "largest_move_of_the_host_A": 0.42, "guest_Bader_charge_e": -1.99}}, {"form": "interstitial", "r²SCAN": {"nearest_site_of_the_clean_cell_A": 1.43, "guest_to_neighbours_A": {"Ni": [1.8, 1.8], "Al": [2.04, 2.04, 2.04, 2.04]}, "guest_Voronoi_volume_A3": 7.5, "largest_move_of_the_host_A": 0.37, "guest_Bader_charge_e": -2.45, "above_the_lowest_eV": 0.06}}], "at_the_interface": [{"form": "near a site of Al, whose atom it has pushed into a hole, 1.8 Å from the plane", "such_places_per_nm2": 1.08, "r²SCAN": {"site_without_the_guest": {"neighbours": "1 N at a mean 1.94 Å and 4 Ni at a mean 2.50 Å", "Voronoi_volume_A3": 15.8}, "guest_to_the_pushed_atom_A": 2.09, "guest_off_that_site_A": 1.05, "guest_to_neighbours_A": {"Ni": [1.83, 1.85, 1.91, 1.97], "Al": [2.09]}, "guest_Voronoi_volume_A3": 10.2, "largest_move_of_the_host_but_for_the_pushed_atom_A": 0.37, "guest_Bader_charge_e": -1.19, "segregation_energy_eV": -1.94}}, {"form": "interstitial, 1.6 Å from the plane", "such_places_per_nm2": 1.08, "r²SCAN": {"nearest_site_of_the_clean_cell_A": 1.9, "guest_to_neighbours_A": {"Al": [1.95, 2.04, 2.04, 2.06, 2.06], "Ni": [2.1]}, "guest_Voronoi_volume_A3": 9.2, "largest_move_of_the_host_A": 0.61, "guest_Bader_charge_e": -2.98, "segregation_energy_eV": -1.88}}, {"form": "interstitial, 1.4 Å from the plane", "such_places_per_nm2": 1.08, "r²SCAN": {"nearest_site_of_the_clean_cell_A": 1.76, "guest_to_neighbours_A": {"Al": [2.01, 2.01, 2.07, 2.11], "Ni": [2.04, 2.08, 2.48]}, "guest_Voronoi_volume_A3": 8.8, "largest_move_of_the_host_A": 0.89, "segregation_energy_eV": -1.61}}, {"form": "interstitial, 1.7 Å from the plane", "such_places_per_nm2": 1.08, "r²SCAN": {"nearest_site_of_the_clean_cell_A": 1.79, "guest_to_neighbours_A": {"Ni": [1.95, 2.11, 2.19], "Al": [2.03, 2.03, 2.09]}, "guest_Voronoi_volume_A3": 10.4, "largest_move_of_the_host_A": 0.71, "guest_Bader_charge_e": -2.09, "segregation_energy_eV": -1.46}}, {"form": "interstitial, 1.6 Å from the plane", "such_places_per_nm2": 1.08, "r²SCAN": {"nearest_site_of_the_clean_cell_A": 1.69, "guest_to_neighbours_A": {"Al": [2.01, 2.11, 2.12, 2.12], "Ni": [2.12, 2.13]}, "guest_Voronoi_volume_A3": 10.8, "largest_move_of_the_host_A": 0.75, "guest_Bader_charge_e": -2.46, "segregation_energy_eV": -1.36}}, {"form": "interstitial, 1.7 Å from the plane", "such_places_per_nm2": 1.08, "r²SCAN": {"nearest_site_of_the_clean_cell_A": 1.82, "guest_to_neighbours_A": {"Ni": [1.96], "Al": [1.97, 1.98, 1.99, 2.07]}, "guest_Voronoi_volume_A3": 11.3, "largest_move_of_the_host_A": 0.65, "guest_Bader_charge_e": -2.54, "segregation_energy_eV": -1.3}}], "lowest_form": {"segregation_energy_eV": {"r²SCAN": -1.94, "PBEsol": -1.81, "RPBE": -1.62}, "agreement": "The methods agree on the sign. In r²SCAN, PBEsol and RPBE the interface binds the guest. They span 0.32 eV, or 16% of the largest."}, "cohesion": {"method": "The cell is parted between its two materials by 13 Å of vacuum, with a dipole correction, and relaxed. The change in the work of separation is the guest's energy on the faces less that in its lowest form at the interface (Rice and Wang's measure), so a positive one strengthens it and a negative one embrittles it. This is ideal brittle parting, with no plasticity, and it matters only as far as the guest gathers there. r²SCAN relaxed 10 of the potential's forms on the faces. The two materials stay joined at the cell's second interface.", "lab_check": "This sort missed its lab check, of the sign of a guest's effect on adhesion. With the guest in the lowest form that counted on either face, r²SCAN (in some cases r²SCAN+rVV10) had the right sign in 12 of 13 cases where it lowers a measured adhesion, and in 6 of 11 where it raises one (3 of 11 before we found values on oxides' faces unsound, and stopped counting them). With the guest kept on the wire's face those were 9 of 13 and 9 of 11. Most of the measurements are loose, and a bare face can be far more reactive than a real one.", "doubts": ["Some of these results are doubtful; see the notes after them."], "with_the_guest_on_the_face_of_the_wire": {"form": "added, 0.6 Å beneath the outermost plane of the face of NiAl, though open to the vacuum", "r²SCAN": {"guest_to_neighbours_A": {"Al": [1.94, 1.99, 2.08, 2.16], "Ni": [2.03]}, "largest_move_of_the_host_A": 0.27, "guest_Bader_charge_e": -2.64, "change_in_work_function_eV": -0.12, "segregation_energy_eV": -1.9}, "change_in_work_of_separation_eV_per_guest": {"r²SCAN": 0.04, "PBEsol": 0.11, "RPBE": -0.03}, "at_this_coverage": {"r²SCAN": {"J_m2": 0.01, "percent_of_the_clean_work": 0.2}}, "agreement": "In PBEsol it raises the work of this parting, which isn't the easiest. In r²SCAN and RPBE the value is within 0.05 eV of zero. They span 0.14 eV, or 127% of the largest."}, "with_the_guest_on_the_face_of_the_other_material": {"form": "added, 0.2 Å beyond the outermost plane of the face of AlN", "r²SCAN": {"guest_to_neighbours_A": {"N": [1.35, 1.4, 1.42]}, "largest_move_of_the_host_A": 0.78, "guest_Bader_charge_e": 1.22, "change_in_work_function_eV": 0.43, "segregation_energy_eV": -4.67}, "change_in_work_of_separation_eV_per_guest": {"r²SCAN": -2.73, "PBEsol": -3.71, "RPBE": -3.08}, "at_this_coverage": {"r²SCAN": {"J_m2": -0.47, "percent_of_the_clean_work": -11.9}}, "agreement": "The methods agree on the sign. In r²SCAN, PBEsol and RPBE it lowers the work of separation of the interface. They span 0.98 eV, or 26% of the largest."}, "notes_on_the_results": {"doubts": ["In r²SCAN, PBEsol and RPBE, on the faces, the cell without the guest is magnetic, and the guest can change its moments.", "The clean NiAl parts more easily within itself, so this isn't where the joint would break, and its own atoms may also gain by staying on the other face."]}}, "structure": {"about": "The lowest form at the interface, relaxed in r²SCAN, in Å, from the guest outwards. The interface is normal to z.", "cell": [[0.0, 8.099, 0.0], [-11.454, 0.0, 0.0], [0.233, -0.344, 24.457]], "atoms": "C 0.00 0.00 0.00; Ni -0.16 1.34 -1.24; Ni -1.49 0.77 0.79; Ni 1.14 -0.81 -1.30; Ni -1.45 -0.85 -1.04; Al 1.90 -0.29 0.84; Al -0.01 2.77 0.80; Al -0.17 -2.83 -1.13; Al 2.49 1.40 -1.19; N 1.50 -0.62 2.64; Al 0.03 0.57 3.17; N -1.77 0.13 2.70; Al -0.24 -0.70 -3.21; Al -3.03 1.19 -1.04; Al -3.15 -0.87 1.03; Ni -1.36 -3.08 0.85; N 0.35 2.38 2.66; Ni 1.24 1.27 -3.23; Ni -1.60 3.26 -1.05; Ni -1.70 1.31 -3.16; Ni 1.28 3.44 -1.06; Al 2.65 -2.67 -1.21; Ni 3.78 -0.59 -0.99; N -0.68 -2.81 2.70; Al 1.08 -2.39 3.14; Ni 3.79 1.45 0.81; Al -1.99 -1.64 3.32; Al -2.96 -2.79 -1.07; Al 2.68 -0.75 -3.20; Ni 1.20 -2.77 -3.18; Al -2.95 3.11 0.95; Al -3.07 -0.75 -3.06; Ni -1.63 -2.74 -3.15; Al -0.20 3.27 -3.11; Al 3.22 -0.15 3.30; Al 2.68 3.73 0.84; Al -3.10 1.34 3.33; Ni -4.58 -0.78 -0.99; N 3.50 1.60 2.80; Al 2.11 2.75 3.31; Ni -4.66 1.09 0.86; Al -1.02 3.57 3.32; N -3.76 -2.01 2.65; N -2.78 3.10 2.83; N 2.49 -3.63 2.58; N 0.03 0.56 5.11; Al 5.09 -0.81 0.91; Ni -4.39 -2.83 0.76; Ni 4.08 1.29 -3.10; Al 2.67 3.33 -3.16; Al -0.21 1.29 -5.18; Ni 4.04 3.36 -1.07; Ni 1.25 -0.76 -5.19; Al -3.07 3.32 -3.08; Ni -1.66 -0.74 -5.16; N 4.62 -1.32 2.69; Ni -4.50 1.27 -3.02; Ni -4.45 3.27 -0.98; N -4.82 0.88 2.84; Al 5.42 1.28 -1.06; N 1.07 -2.38 5.09; N -2.06 -1.64 5.20; Al -0.20 -2.77 -5.17; Ni 4.14 -2.80 -3.13; Al 1.40 -0.63 5.71; Al 2.68 1.27 -5.17; Al -1.71 0.13 5.76; N 3.16 -0.18 5.19; Ni -4.50 -2.74 -3.05; Al -3.06 1.28 -5.13; Al 4.21 -3.09 3.22; Al -5.13 -0.86 3.37; Al 5.46 -2.76 -1.05; Al 0.35 2.32 5.76; N -3.09 1.31 5.23; Ni 1.23 3.32 -5.14; N 2.09 2.78 5.19; Al 5.49 -0.74 -3.05; Ni -1.64 3.33 -5.14; N -1.01 3.52 5.21; Al -0.66 -2.82 5.75; Al 2.71 -2.78 -5.16; Al -4.15 -3.78 3.29; Al 5.54 3.31 0.89; Al 5.24 2.04 3.33; Al -3.08 -2.77 -5.13; Ni 4.16 -0.75 -5.16; Ni -4.48 -0.74 -5.12; Al 3.48 1.59 5.77; Al -2.77 3.08 5.77; Al 5.55 3.30 -3.07; Al 2.42 -3.55 5.74; Al -0.17 -0.77 -7.17; Al -3.80 -2.08 5.80; N 5.57 3.80 2.74; N 4.17 -3.10 5.14; Ni 4.15 3.28 -5.14; N -5.17 -0.90 5.23; Ni 1.27 1.25 -7.20; Al 4.52 -1.36 5.77; Ni -1.61 1.24 -7.20; Ni -4.48 3.30 -5.13; Al -4.85 0.87 5.79; Al 5.56 1.27 -5.10; N -4.15 -3.81 5.19; N 5.23 2.05 5.23; Al 2.72 -0.77 -7.17; N 1.37 -0.60 7.62; Ni 1.28 -2.79 -7.15; Al -3.05 -0.77 -7.16; N -1.75 0.14 7.65; Ni -1.62 -2.80 -7.17; Al -0.17 3.28 -7.16; N 0.34 2.35 7.66; Al 5.56 -2.78 -5.13; N -0.70 -2.79 7.66; Al -0.01 0.59 8.21; Al 2.71 3.28 -7.14; Ni 4.14 1.26 -7.14; Al -3.04 3.28 -7.16; Ni -4.47 1.25 -7.14; N 3.45 1.62 7.66; Al 1.03 -2.34 8.26; Al -2.08 -1.60 8.28; N -2.79 3.10 7.67; N 2.40 -3.53 7.64; Ni 4.15 -2.79 -7.20; Al 3.11 -0.14 8.22; N -3.82 -2.05 7.69; Al 5.55 3.82 5.75; Al -3.14 1.33 8.24; Ni -4.48 -2.79 -7.20; Al 2.08 2.81 8.25; N 4.50 -1.33 7.66; Al -1.03 3.55 8.23; Al 5.56 -0.77 -7.16; N -4.88 0.89 7.68; Ni 1.31 -0.82 -9.18; Al -0.13 1.22 -9.23; Ni -1.59 -0.80 -9.15; Al -0.13 -2.82 -9.18; Al 5.57 3.28 -7.15; Al 2.70 1.22 -9.23; Al 4.14 -3.08 8.21; Al -3.02 1.24 -9.20; Ni 1.32 3.26 -9.14; Al -5.22 -0.86 8.26; Ni -1.57 3.26 -9.16; Al 5.19 2.08 8.25; Al -4.18 -3.81 8.22; Al 2.75 -2.82 -9.23; Ni 4.16 -0.77 -9.18; N -0.04 0.56 10.09; Al -3.04 -2.81 -9.22; N 5.53 3.84 7.65; Ni -4.47 -0.77 -9.15; N 1.01 -2.35 10.17; Ni 4.14 3.25 -9.13; N -2.11 -1.62 10.20; N 3.10 -0.18 10.11; N -3.17 1.32 10.14; Ni -4.47 3.27 -9.16; N 2.08 2.78 10.16; N -1.04 3.51 10.14; Al 5.56 1.24 -9.19; Al 1.35 -0.58 10.74; Al -1.77 0.16 10.79; Al 0.34 2.28 10.71; Al 5.56 -2.81 -9.28; Al -0.14 -0.82 -11.17; Al -0.72 -2.84 10.84; N 4.11 -3.10 10.09; Al -2.81 3.09 10.64; Ni -1.58 1.21 -11.25; Al 3.45 1.55 10.80; N -5.24 -0.89 10.17; Ni 1.29 1.18 -11.38; Al 2.74 -0.81 -11.20; Al -0.11 3.25 -11.12; N 5.17 2.07 10.16; N -4.21 -3.84 10.11; Al -2.99 -0.79 -11.19; Ni -1.52 -2.82 -11.17; Al 2.39 -3.55 10.81; Al -3.87 -2.10 10.76; Ni 1.36 -2.85 -11.20; Al 4.46 -1.37 10.71; Al -4.91 0.87 10.83; Al 2.74 3.25 -11.16; Al -2.99 3.25 -11.11; Ni 4.13 1.23 -11.24; Ni -4.48 1.24 -11.18; Ni -4.42 -2.80 -11.35; Ni 4.20 -2.81 -11.46; Al 5.49 3.85 10.71; Al -5.83 -0.78 -11.23; Al 5.58 3.24 -11.15"}, "run_times": ["relaxations with the learned potential PET-MAD, which propose the guest's sites, 4 runs (128 to 196 atoms): 245 to 1,105 s each on 16 vCPUs (AMD EPYC).", "r²SCAN relaxation, 23 runs (128 to 197 atoms): 128 to 907 s each on 8 vCPUs (AMD EPYC, AMD EPYC 9755, Intel Xeon).", "r²SCAN single point, with a search for lower electronic states, in the DFT code (128 atoms): 36 s on one H200.", "r²SCAN single point, with a search for lower electronic states, in the DFT code, 7 runs (129 to 197 atoms): 367 to 2,107 s each on 16 vCPUs (AMD EPYC, Intel Xeon).", "PBEsol stresses of the perfect crystal, for its lattice, in the DFT code (2 atoms): 5 s on 16 vCPUs (AMD EPYC).", "PBEsol single point, with a search for lower electronic states, in the DFT code (129 atoms): 141 s on 16 vCPUs (Intel Xeon).", "PBEsol single point, with a search for lower electronic states, in the DFT code (128 atoms): 19 s on one H200.", "RPBE stresses of the perfect crystal, for its lattice, in the DFT code (2 atoms): 7 s on 16 vCPUs (AMD EPYC).", "RPBE single point, with a search for lower electronic states, in the DFT code (129 atoms): 112 s on 16 vCPUs (AMD EPYC).", "RPBE single point, with a search for lower electronic states, in the DFT code, 7 runs (128 to 197 atoms): 23 to 103 s each on one H100.", "r²SCAN single point, with a search for lower electronic states, in the DFT code, 6 runs (196 to 197 atoms): 48 to 179 s each on one H100.", "PBEsol single point, with a search for lower electronic states, in the DFT code, 6 runs (196 to 197 atoms): 24 to 114 s each on one H100.", "r²SCAN relaxation, 15 runs (196 to 197 atoms): 26 to 62 s each on one H100.", "r²SCAN relaxation, 2 runs (197 atoms): 1,440 to 1,662 s each on 16 vCPUs (Intel Xeon)."]}